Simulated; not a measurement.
{"formula": "Ga2O3", "space_group": "C2/m", "property": "thermal expansion", "method": {"name": "the quasi-harmonic approximation to first order (Grüneisen's relation), by finite displacements in r²SCAN", "program": "The DFT code for the forces and stresses, with our own scripts for the phonons and their sums", "known_error": "In our test of r²SCAN on 31 insulators without moments, mostly simple and all bonded in three dimensions, the mean coefficient near 300 K was typically 9% from the measured one, and nine in ten were within 20%, while the seven whose axes were compared, all uniaxial, were typically 1 × 10⁻⁶/K off along an axis and 4 at worst, which a crystal that expands more may exceed."}, "notes": ["The phonons are frozen waves at 6 special wavevectors, in supercells of up to 40 atoms, with the crystal pulled and pushed by up to 0.8%.", "The modes and the stiffness are kept as at 0 K, so above 300 K a real crystal's coefficient usually rises further than these do.", "The full quasi-harmonic approximation, which lets the crystal soften as it swells and here, as a simplification, takes each frequency as a straight line in the strain, tends to overshoot in insulators.", "The listed modes are at the volume of 0 K, and their Grüneisen parameters are for pressure from all sides. A single mode's is less sure than a group's, above all at a low frequency.", "Left out are defects, melting and other changes of phase, and any anharmonicity beyond the modes' shift with strain.", "A mean coefficient is over the directions, and at one temperature unless a range is named. The bulk moduli are Reuss's bound. Those at 0 and 300 K are the static lattice's at those temperatures' volumes, so they have only the softening that comes from swelling. The modes are grouped by frequency, and their Grüneisen parameters are weighted by heat capacity. Those, the thermal pressures and any compliances are at the volume of 0 K with zero-point motion, and the mean coefficient is the thermal pressure over three times the modulus there.", "Wavevectors q are in the reciprocal axes of the conventional cell.", "The remaining notes are on the crystal's structure and ground state.", "The gap in r²SCAN is typically 20 to 30% too narrow, by our tests."], "structure": {"cell": {"a": 12.255, "b": 3.039, "c": 5.808, "beta": 103.81}, "sites": [["Ga", "4i", 0.0905, 0, 0.2948], ["Ga", "4i", 0.3413, 0, 0.1855], ["O", "4i", 0.1642, 0, 0.6092], ["O", "4i", 0.1733, 0, 0.0635], ["O", "4i", 0.4963, 0, 0.7562]], "relaxed_in": "r²SCAN", "starting_structure": "a measured one from the Crystallography Open Database"}, "values": {"mean_linear_expansion_at_300_K_1e-6_per_K": 5.3, "expansion_by_axis_at_300_K_1e-6_per_K": {"a": 4.0, "b": 6.2, "c": 5.9}, "principal_expansions_at_300_K_1e-6_per_K": [3.8, 5.9, 6.2], "mean_linear_expansion_by_temperature_1e-6_per_K": {"100 K": 1.5, "200 K": 3.8, "300 K": 5.3, "400 K": 6.1, "500 K": 6.6, "700 K": 7.1, "1000 K": 7.3, "1300 K": 7.5}, "mean_linear_expansion_from_300_to_1000_K_1e-6_per_K": 6.8, "fully_quasi_harmonic_expansion_at_300_K_1e-6_per_K": 5.4, "mean_gruneisen_parameter_at_300_K": 0.98, "mean_frequency_by_third_of_the_modes_cm-1": {"lowest": 173, "middle": 354, "highest": 645}, "gruneisen_parameter_by_third_of_the_modes": {"lowest": 0.7, "middle": 1.1, "highest": 1.3}, "part_of_mean_expansion_by_third_of_the_modes_1e-6_per_K": {"lowest": 1.6, "middle": 2.2, "highest": 1.5}, "thermal_pressure_at_300_K_MPa_per_K": 2.8, "zero_point_swelling_percent_of_volume": 0.71, "volume_at_300_K_Å3_per_atom": 10.6, "density_at_300_K_g_per_cm3": 5.87, "static_bulk_modulus_GPa": 181, "bulk_modulus_at_0_K_GPa": 177, "bulk_modulus_at_300_K_GPa": 176, "heat_capacity_at_constant_pressure_at_300_K_J_per_K_mol_atoms": 18.5, "specific_heat_at_300_K_J_per_g_K": 0.492, "calculated_wavevectors": [{"at": "q = (1, 0, 0)", "percent_of_zone": 12.5, "modes_as_cm-1_and_gruneisen_parameter": [[81, -0.5], [89, 1.1], [111, -0.4], [114, 1.4], [117, 0.2], [142, 1.3], [160, 1.2], [173, 0.85], [204, 1.06], [213, -1.15], [237, 0.56], [247, 1.34], [291, 2.27], [328, 1.28], [343, 1.46], [348, 1.67], [358, 1.07], [405, 0.19], [449, 1.02], [464, 1.26], [486, 1.21], [496, 2.05], [607, 1.64], [620, 1.21], [642, 1.54], [645, 0.98], [656, 0.95], [729, 1.33], [745, 1.21], [769, 1.16]]}, {"at": "q = (1, 0, 1/2)", "percent_of_zone": 12.5, "modes_as_cm-1_and_gruneisen_parameter": [[69, 1.3], [86, -0.6], [114, -0.5], [137, 1.5], [139, 1.7], [141, 0.1], [151, -0.1], [193, 0.84], [210, 1.32], [241, 1.37], [262, 0.84], [289, 1.1], [293, 2.29], [299, 0.92], [320, 0.19], [352, 1.57], [370, 0.62], [389, 1.49], [433, 1.35], [455, 1.13], [458, 1.19], [477, 1.42], [595, 1.55], [618, 1.59], [650, 0.97], [650, 0.96], [709, 1.36], [709, 1.47], [733, 1.09], [784, 1.14]]}, {"at": "q = (3/4, 1/4, 0)", "percent_of_zone": 25.0, "modes_as_cm-1_and_gruneisen_parameter": [[100, 1.2], [114, 0.9], [124, 1.2], [147, 0.9], [166, 0.5], [190, 0.63], [208, -1.13], [229, 1.01], [237, 0.36], [245, 0.62], [257, 0.93], [269, 1.5], [294, 1.37], [320, 1.38], [332, 1.45], [354, 0.56], [382, 1.23], [392, 1.28], [429, 1.26], [446, 1.43], [517, 1.34], [546, 1.38], [588, 1.44], [611, 1.66], [631, 1.57], [676, 1.12], [691, 1.24], [715, 1.14], [741, 1.12], [745, 0.98]]}, {"at": "q = (3/4, 1/4, −1/2)", "percent_of_zone": 25.0, "modes_as_cm-1_and_gruneisen_parameter": [[127, 0.6], [139, 0.7], [151, 0.4], [156, 1.0], [179, 0.96], [185, 0.72], [197, 1.34], [216, 0.76], [240, 0.75], [251, 1.01], [276, 0.56], [283, 1.46], [289, 0.72], [317, 0.9], [323, 0.36], [350, 1.45], [382, 1.27], [407, 1.23], [433, 1.46], [447, 1.38], [510, 1.39], [537, 1.14], [585, 1.56], [611, 1.5], [665, 1.35], [667, 1.41], [695, 1.35], [714, 0.95], [733, 1.01], [753, 1.13]]}, {"at": "q = (1/2, 1/2, 0)", "percent_of_zone": 12.5, "modes_as_cm-1_and_gruneisen_parameter": [[142, 0.0], [142, -0.1], [155, 1.8], [160, 1.3], [171, 1.34], [185, 1.2], [207, -1.37], [210, 0.64], [232, 0.94], [274, 0.69], [277, 0.86], [307, 1.08], [326, 1.03], [328, 0.57], [338, 1.2], [367, 0.86], [402, 1.29], [415, 1.35], [447, 1.51], [459, 1.3], [528, 1.34], [572, 1.13], [604, 1.7], [608, 1.65], [629, 1.5], [661, 1.35], [675, 1.24], [700, 1.26], [732, 1.02], [741, 0.91]]}, {"at": "q = (1/2, 1/2, 1/2)", "percent_of_zone": 12.5, "modes_as_cm-1_and_gruneisen_parameter": [[132, 0.1], [147, 0.4], [158, 1.0], [161, 0.5], [190, 0.61], [191, 0.88], [198, 1.33], [209, 0.98], [263, 0.29], [285, 0.59], [290, -0.33], [303, 0.45], [324, 1.24], [328, 1.35], [342, 1.6], [353, 1.21], [409, 1.1], [409, 1.27], [447, 1.52], [466, 1.35], [529, 1.36], [571, 0.97], [604, 1.61], [613, 1.54], [638, 1.54], [650, 1.37], [697, 1.38], [707, 1.34], [723, 0.9], [737, 0.89]]}]}, "measured": ["The measured bulk modulus is 182.6 GPa, by resonant ultrasound spectroscopy, on a single crystal (Adachi et al., Journal of Applied Physics, 2018).", "The measured heat capacity is 18.42 J/(K·mol of atoms), at 298.15 K, from a thermochemical table (quoted by the CRC Handbook of Chemistry and Physics, 2000).", "The measured linear thermal expansion is 3.65 × 10⁻⁶/K, at room temperature, by x-ray diffraction, on a powder (Aziz et al., 2024).", "The measured linear thermal expansion is 1.54 × 10⁻⁶/K, along a, from 300 to 700 K (quoted by Chiang et al., Nanomaterials, 2022). Expansion usually quickens as a crystal warms, so a value that takes in higher temperatures tends to lie above the one at 300 K. In this crystal's measurements the axes have been renamed where needed, so that a, b and c should be those of about 12.21, 3.04 and 5.80 Å. The papers and the calculated cell may name them otherwise.", "The measured linear thermal expansion is 3.37 × 10⁻⁶/K, along b, from 300 to 700 K (quoted by Chiang et al., Nanomaterials, 2022). Expansion usually quickens as a crystal warms, so a value that takes in higher temperatures tends to lie above the one at 300 K. In this crystal's measurements the axes have been renamed where needed, so that a, b and c should be those of about 12.21, 3.04 and 5.80 Å. The papers and the calculated cell may name them otherwise.", "The measured linear thermal expansion is 3.15 × 10⁻⁶/K, along c, from 300 to 700 K (quoted by Chiang et al., Nanomaterials, 2022). Expansion usually quickens as a crystal warms, so a value that takes in higher temperatures tends to lie above the one at 300 K. In this crystal's measurements the axes have been renamed where needed, so that a, b and c should be those of about 12.21, 3.04 and 5.80 Å. The papers and the calculated cell may name them otherwise.", "Measured: bulk modulus 202 GPa (β).", "Measured: density 5.88 g/cm³ (beta).", "Measured: density 5.95 g/cm³ (β).", "Measured: density 5.88 g/cm³ (β, X-ray density).", "Measured: heat capacity 22.433 cal/(mol K) (298 K).", "Measured: heat capacity 91.8 J/(mol K) (298 K).", "Measured: heat capacity 22 cal/(mol K) (β, 298 K).", "Measured: linear thermal expansion coefficient 7 10⁻⁶/K.", "Measured: linear thermal expansion coefficient 4.24 10⁻⁶/K (along c, 295 K, powder X-ray diffraction).", "Measured: volume 10.44 Å³/atom (273 K, diffraction)."], "ground_state": {"method": "r²SCAN", "program": "dft", "energy_above_hull_meV_per_atom": 0, "magnetic_order": "none"}, "notes_on_the_results": {"notes": ["As a check, a set that samples the zone more coarsely (3 special wavevectors, in supercells of up to 20 atoms) gives a mean coefficient of 5.3 × 10⁻⁶/K and a mean Grüneisen parameter of 0.98. In one direction the two sets' coefficients differ by up to 0.6 × 10⁻⁶/K. Both sets were chosen by the learned potentials PET-OMAD and PET-MAD, which give 8.1 and 6.4 × 10⁻⁶/K for the mean coefficient, on structures that the potentials relaxed and DFT didn't.", "In the coarser set of wavevectors, the Grüneisen parameters of the groups of modes differ by up to 0.04, and their mean frequencies by up to 2%.", "Modes with a negative Grüneisen parameter cancel 4% of what the rest adds to the mean coefficient. In the coarser set that share is 3%.", "In so low a symmetry the expansion's principal directions needn't be the cell's axes. That of the lowest coefficient lies at 18° to a, 90° to b and 86° to c, and that of the highest at 90° to a, 0° to b and 90° to c. At the rate that holds at 300 K, β changes by +0.04° for each 1000 K.", "In DFT the crystal has no imaginary mode at the wavevectors that were calculated for these numbers, near the volume that zero-point motion gives it. It is stable throughout the zone in the learned potentials PET-OMAD, PET-MAD and PET-OMat, on structures that the potentials relaxed and DFT didn't.", "A separate calculation of its harmonic spectrum, by frozen waves, found no imaginary mode at its own wavevectors."]}, "run_times": {"this_property": ["The learned potential PET-OMAD, relaxation, and quasi-harmonic phonons in supercells (10-atom unit cell): 6.3 min on 4 vCPUs (AMD EPYC).", "The learned potential PET-MAD, relaxation, and quasi-harmonic phonons in supercells (10-atom unit cell): 6.8 min on 4 vCPUs (AMD EPYC).", "The learned potential PET-OMat, relaxation, and quasi-harmonic phonons in supercells (10-atom unit cell): 6.3 min on 4 vCPUs (AMD EPYC).", "r²SCAN single point, 52 runs (10 atoms, 240 k-points): 9 to 26 s each on 4 vCPUs, summing to 11 min.", "r²SCAN single point, 736 runs: from 6 s (20 atoms, 80 k-points) to 30 s (40 atoms, 48 k-points) on 16 vCPUs, summing to 2.7 h.", "Together these used 46 vCPU-hours."]}}